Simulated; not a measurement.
{"formula": "YRuPd2B", "space_group": "P4/mmm", "property": "optical response and colour of a metal", "method": {"name": "r²SCAN", "program": "dft", "known_error": "In our tests on 21 metals, its reflectance near 633 nm missed the measured one by 4 percentage points in the median, but by 19 to 28 in copper, TiN and AuAl₂, and in an earlier test by 38 in VN."}, "notes": ["The spectrum is that of independent particles, without local fields or spin–orbit coupling. The free electrons' damping isn't calculated, but taken as 0.1 eV. The transitions between bands are smeared by 0.1 eV, and their lifetimes, which would smooth peaks and dips, are left out.", "A reflectance is a flat surface's at normal incidence, and the colour is that of its mirror reflection in daylight. They and ε are means over polarisations. The film is free-standing and has that mean ε, and the sunlight is AM1.5G. The sphere is far smaller than the wavelength, and a value for a range is a mean over photon energy. The dip is the lowest clear local minimum from 390 to 750 nm, and its place is only rough.", "The lowest plasmon is taken as the first energy at which ε₁ rises through zero with an ε₂ under 2, or under 5 if that zero is sharp. The strongest peak of energy loss can lie far higher. Over 8 eV ε₁ often grazes zero, so the plasmon can be many eV wide, and another zero could have counted. Its energy hasn't been tested against measurement."], "structure": {"cell": {"a": 4.252, "c": 4.178}, "sites": [["Y", "1a", 0, 0, 0], ["Ru", "1c", 0.5, 0.5, 0], ["Pd", "2e", 0, 0.5, 0.5], ["B", "1d", 0.5, 0.5, 0.5]], "relaxed_in": "r²SCAN", "starting_structure": "a calculated one from the Alexandria database"}, "values": {"unscreened_plasma_energy_of_free_electrons_eV": 2.36, "least_unscreened_plasma_energy_over_polarisations_eV": 2.21, "polarisation_of_plasmon_and_onset": "along c", "lowest_plasmon_eV": 13.16, "interband_onset_eV": null, "reflectance_percent": {"450 nm": 53, "550 nm": 56, "633 nm": 52, "650 nm": 51}, "permittivity_at_633_nm": {"ε1": 10, "ε2": 23}, "dip_in_reflectance": {"wavelength_nm": 650, "reflectance_percent": 51}, "interband_ε2": {"0.5 eV": 23, "0.75 eV": 25, "1 eV": 30, "1.25 eV": 27, "1.5 eV": 26, "2 eV": 24, "3 eV": 15, "5 eV": 9.0}, "colour_CIELAB": {"L*": 79, "a*": -3, "b*": 2, "C*": 3}, "sunlight_absorbed_by_an_opaque_piece_percent": 46, "daylight_through_a_10_nm_film_percent": 18, "width_of_hyperbolic_range_eV": 0.0, "absorption_of_a_small_sphere_in_water_um2_per_um3": {"400 to 700 nm": 13, "700 to 1350 nm": 3.9}, "mean_interband_ε2_from_800_to_2500_nm": 27}, "ground_state": {"method": "r²SCAN", "program": "dft", "energy_above_hull_meV_per_atom": 95, "magnetic_order": "none"}, "notes_on_the_results": {"notes": ["The free electrons' plasma energy is 2.36 eV (2.2 across c and 2.6 along c). The plasmon is given for light polarised along c, where the crystal conducts best. That polarisation's ε₁ first rises through zero at 0.43 eV, but with an ε₂ of 43 that is too damped to count as a plasmon. The lowest zero that is sharp, or has little loss, is the plasmon at 13.16 eV.", "Up to 8 eV, the mean ε₂ of the transitions between bands has local peaks of 30 at 1.0 eV, 27 at 2.2 eV and 9.3 at 5.1 eV. For light polarised along c, the ε₂ of the transitions between bands is already over 1 at 0.3 eV, the lowest energy that is looked at, so no onset is given. A clear window, in which it stays under 1 just above the plasmon, is looked for only where the plasmon lies under 5 eV.", "At 633 nm, depending on the polarisation, it reflects 51% across c and 53% along c, a contrast of 2 points.", "Between 0.5 and 5 eV, a small sphere of it in water absorbs with its most prominent peak at 4.20 eV, where its cross-section for each volume is 57 μm² per μm³ and ε is −2.5 + 5.7i for the polarisation that absorbs most. The sphere's plasmon needs ε₁ near −3.5 and a small ε₂.", "From 5.47 eV to 6.71 eV, ε₁ is negative for one polarisation and positive for another, and that is the widest of several such stretches. But to count as hyperbolic it has to be larger in size than ε₂ in both, and no such range is 0.05 eV wide. Within that stretch it comes nearest at 6.20 eV, where ε is −1.9 + 6.8i across c and 2.0 + 6.7i along c."]}, "run_times": {"this_property": ["r²SCAN single point with independent-particle optics (5 atoms, 768 k-points, 384-point k-mesh for the optics, 79 bands, k·p interpolation between the k-points): 55 s on 4 vCPUs (Intel Xeon)."]}}